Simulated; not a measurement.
{"formula": "Sr2PdPtN2", "space_group": "Pmmm", "property": "relaxed structure and formation energy", "method": {"name": "r²SCAN", "program": "dft", "known_error": "On compounds other than oxides and halides in our tests, it missed measured formation enthalpies by 0.06 eV per atom and volumes by 1.6% on average. Its competing phases and elements may have used any of our builds. Put on one zero, their energies agreed within 0.13 meV per atom in nine of ten, but about one magnetic run in fifty ended in another state."}, "notes": ["A learned potential took the relaxation's first steps, and DFT finished it. No distortion of lower symmetry was looked for, except any that an order of spins or orbitals brings, so the crystal may be unstable against one.", "The values with spin–orbit coupling rest on a further run, with no atom moved. All the others leave it out.", "The hull is built from a list of measured and predicted phases of these elements, in the same method. Most of those were relaxed by a learned potential and then loosely by DFT, which in a few left the potential's cell as it was.", "In our tests the cohesive energies of 22 transition metals missed by 0.4 eV per atom on average, and a compound carries its elements' errors in proportion.", "The states at the Fermi level are averaged over about 0.1 eV.", "A label such as N1 counts that element's sites, in the structure's order.", "The formation energy is relative to fcc Sr (ferromagnetic in r²SCAN, unlike the real metal; the moments lower that metal by about 8 meV per Sr atom), fcc Pd (ferromagnetic in r²SCAN, unlike the real metal; the moments lower that metal by about 10 meV per Pd atom), fcc Pt and N₂ molecules.", "Our list of phases has no other structure of this formula, so none was compared."], "values": {"formation_energy_eV_per_atom": -0.716, "energy_above_hull_meV_per_atom": 25, "cohesive_energy_eV_per_atom": 4.54, "band_gap_eV": 0.0, "states_at_fermi_level_per_eV_per_atom": 0.37, "unenhanced_sommerfeld_coefficient_mJ_per_K2_per_mol_of_atoms": 0.86, "density_g_per_cm3": 7.43, "volume_Å3_per_atom": 18.8, "magnetic_order": "none", "formation_energy_with_spin_orbit_eV_per_atom": -0.709, "band_gap_with_spin_orbit_eV": 0.0, "states_at_fermi_level_with_spin_orbit_per_eV_per_atom": 0.38, "dimensions_of_bonding": 3, "is_polar": false, "nearest_neighbours_Å": {"Pt–N": 1.9, "Pd–N": 1.95, "Sr–N": 2.66}, "neighbours": {"Sr": "4 N (2 at 2.66 and 2 at 2.75 Å), 4 Pd at 3.30 Å and 4 Pt at 3.34 Å [SrN₄ tetrahedron, angles 90 to 120°]", "Pd": "2 N at 1.95 Å (180° apart) and 8 Sr at 3.30 Å", "Pt": "2 N at 1.90 Å (180° apart) and 8 Sr at 3.34 Å", "N1": "2 Pd at 1.95 Å (180° apart) and 4 Sr at 2.66 Å [NPd₂Sr₄ octahedron]", "N2": "2 Pt at 1.90 Å (180° apart) and 4 Sr at 2.75 Å [NPt₂Sr₄ octahedron]"}, "shortest_distances_of_other_pairs_Å": {"Sr–Sr": 3.73, "Pd–Pd": 3.79, "Pt–Pt": 3.79, "Pd–Pt": 3.8}, "lowest_mixture_of_other_formulas": [{"formula": "SrPtN", "space_group": "P4_2/mmc", "share_of_atoms": 0.5, "formation_energy_eV_per_atom": -0.824, "structure_is_from": "Alexandria"}, {"formula": "SrN2", "space_group": "I4/mmm", "share_of_atoms": 0.25, "formation_energy_eV_per_atom": -0.654, "structure_is_from": "the Materials Project"}, {"formula": "SrPd2", "space_group": "Fd-3m", "share_of_atoms": 0.25, "formation_energy_eV_per_atom": -0.661, "structure_is_from": "the Materials Project"}], "energy_above_that_mixture_meV_per_atom": 25}, "structure": {"cell": {"a": 3.795, "b": 3.908, "c": 7.606}, "sites": [["Sr", "2q", 0, 0, 0.2452], ["Pd", "1f", 0.5, 0.5, 0], ["Pt", "1h", 0.5, 0.5, 0.5], ["N", "1b", 0.5, 0, 0], ["N", "1g", 0, 0.5, 0.5]], "relaxed_in": "r²SCAN", "before_relaxation": {"source": "a calculated one from the Open Quantum Materials Database", "space_group": "Pmmm", "cell": {"a": 3.817, "b": 3.929, "c": 7.578}, "sites": [["Sr", "2q", 0, 0, 0.2458], ["Pd", "1f", 0.5, 0.5, 0], ["Pt", "1h", 0.5, 0.5, 0.5], ["N", "1b", 0.5, 0, 0], ["N", "1g", 0, 0.5, 0.5]]}}, "notes_on_the_results": {"notes": ["Through its 4 N, Sr shares edges with 2 Sr, and corners with 8 Sr (Sr–N–Sr 90 to 180°). That count leaves out Pd and Pt.", "Weak moments appear on a coarse mesh of k-points, but not on the finest."]}, "run_times": {"relaxation_and_ground_state": ["The learned potential PET-MAD, first guess at the structure, which DFT may not use (6 atoms): 16 s on 4 vCPUs (AMD EPYC).", "r²SCAN single point, 16 runs: from 16 s (6 atoms, 294 k-points, light settings) to 69 s (6 atoms, 800 k-points, spin-polarised) on 4 vCPUs (Intel Xeon), summing to 8.8 min.", "r²SCAN relaxation, 3 runs (6 atoms, 5 steps): from 19 s to 25 s (both of those: 320 k-points, spin-polarised) on 16 vCPUs (Intel Xeon), summing to 65 s.", "r²SCAN single point with band energies (6 atoms, 392 k-points, bands at 304 k-points): 7 s on 16 vCPUs (Intel Xeon).", "r²SCAN single point with density of states (6 atoms, 160 k-points, 1,280-point k-mesh for the density of states): 30 s on 4 vCPUs (Intel Xeon).", "r²SCAN+SOC single point with density of states (6 atoms, 160 k-points, 1,280-point k-mesh for the density of states): 24 s on 16 vCPUs (Intel Xeon).", "Together these used 64 vCPU-minutes."]}}